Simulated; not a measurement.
{"formula": "AgAlSnSe4", "space_group": "I-4", "property": "piezoelectric response", "method": {"name": "r²SCAN+rVV10, from the Berry phases and stresses of strained cells, the Born charges and the vibrations at Γ, at 0 K, with the response to a field in r²SCAN", "program": "dft", "known_error": "In our tests of r²SCAN on three crystals like wurtzite, d₃₃ was 2 to 20% from the measured one, and a soft crystal's coefficients, or those whose electrons' and atoms' parts largely cancel, can be much further off."}, "notes": ["The coefficients are the independent ones of one domain, in Voigt's notation, with x along a and y in the plane of a and b. e is for a held strain, and d for a free crystal. Both change sign in the inverted crystal.", "The values leave out spin–orbit coupling.", "The remaining notes are on the crystal's structure and ground state.", "r²SCAN+rVV10 puts Cu's and Ag's filled d levels too high, so such a compound's gap is typically 0.6 to 1.1 eV too narrow, and can close."], "structure": {"cell": {"a": 5.907, "c": 10.712}, "sites": [["Ag", "2a", 0, 0, 0], ["Al", "2c", 0, 0.5, 0.25], ["Sn", "2b", 0, 0, 0.5], ["Se", "8g", 0.2465, 0.2402, 0.3563]], "relaxed_in": "r²SCAN+rVV10", "starting_structure": "a calculated one from the Materials Project"}, "values": {"largest_longitudinal_e_C_per_m2": 0.23, "largest_longitudinal_d_pC_per_N": 5.4, "largest_shear_d_pC_per_N": 11.8, "size_of_hydrostatic_d_pC_per_N": 0.0, "largest_longitudinal_g_mV_m_per_N": 60.9, "largest_thickness_coupling_k2_percent": 0.9, "largest_shear_thickness_coupling_k2_percent": 2.2, "largest_clamped_film_e31f_C_per_m2": 0.22, "largest_harvesting_figure_GPa": 0.57, "e_C_per_m2": {"e14": -0.2, "e15": -0.01, "e31": 0.06, "e36": -0.2}, "d_pC_per_N": {"d14": -8.3, "d15": -0.3, "d31": 2.3, "d36": -10.8}, "elastic_constants_GPa": {"C11": 48.4, "C12": 21.5, "C13": 32.2, "C33": 49.5, "C44": 23.8, "C66": 18.8, "C16": 0.5}}, "ground_state": {"method": "r²SCAN+rVV10", "program": "dft", "energy_above_hull_meV_per_atom": 14, "magnetic_order": "none"}, "notes_on_the_results": {"notes": ["The longitudinal e is largest in size along (x, y, z) = (0.56, 0.60, 0.58), at −0.23 C/m². Of that, +0.51 comes from the electrons with the atoms held, and −0.74 from the atoms' shifts.", "A plate's most nearly longitudinal thickness vibration has a coupling k² of up to 0.9%, with the plate's normal along (x, y, z) = (0.58, 0.62, 0.53). Along it, the static permittivity with the cell held is 9.7, and the stiffness against stretching is 64 GPa. A shear thickness vibration's k² is up to 2.2%, with the normal along (x, y, z) = (−0.05, 0.73, 0.68). Its motion is along (x, y, z) = (1.00, 0.05, 0.03), with an e of 0.20 C/m² in size and a stiffness at zero field of 21.0 GPa. The static permittivity along that normal is 9.8.", "In a film that its substrate holds in the plane, the transverse coefficient e₃₁,f, which is the charge on its faces for a stretch in the plane, is up to 0.22 C/m² in size, with the film's normal along (x, y, z) = (0.52, 0.65, 0.55). With that normal, e₃₁,f is +0.22 C/m² for a stretch along (x, y, z) = (0.80, −0.14, −0.59), against +0.15 for one across that. Of the +0.22, −0.41 comes from the electrons with the atoms held, and +0.63 from the atoms' shifts. The harvesting figure e₃₁,f²/ε is up to 0.57 GPa, with the normal along (x, y, z) = (0.52, 0.65, 0.55), where the film's relative permittivity is 9.8.", "In size, the largest longitudinal d is 5.4 pC/N, along (x, y, z) = (0.53, 0.62, 0.58). The largest voltage coefficient g of a plate with electrodes on its faces, which is d over the free crystal's permittivity, both along its normal, is 60.9 mV m/N, along (x, y, z) = (0.54, 0.62, 0.57). The largest shear coefficient of any cut is 11.8 pC/N in size, with the field along c, and the shear in the plane normal to the field. The crystal isn't polar, so an equal pressure on all sides gives no polarisation."]}, "run_times": {"this_property": ["r²SCAN+rVV10 finite-difference Γ-point phonons with their ground state (7 atoms, 75 k-points): 38 s on 16 vCPUs (AMD EPYC).", "r²SCAN DFPT permittivity and Born charges with their ground state (7 atoms, 75 k-points, 6×6×6 k-mesh for the density and further k-points of its own for the field's response): 30 s on 16 vCPUs (AMD EPYC).", "r²SCAN+rVV10 single point with Berry-phase polarisation, 3 runs (7 atoms, 6×6×6 k-mesh): 20 to 31 s each on 4 vCPUs (Intel Xeon), summing to 81 s.", "r²SCAN+rVV10 single point with Berry-phase polarisation, 2 runs (7 atoms, 6×6×6 k-mesh): 12 to 13 s each on 16 vCPUs (AMD EPYC).", "Together these used 30 vCPU-minutes."]}}